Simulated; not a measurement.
{"formula": "PdPt2Zn", "space_group": "P2_1/m", "property": "relaxed structure and formation energy", "method": {"name": "r²SCAN", "program": "our DFT code", "known_error": "On alloys and other crystals with few anions or none in our tests, it missed measured formation enthalpies by 0.05 eV per atom and volumes by 1.5% on average. Its competing phases and elements may have used any of our builds. Put on one zero, their energies agreed within 0.13 meV per atom in nine of ten, but about one magnetic run in fifty ended in another state."}, "notes": ["A learned potential took the relaxation's first steps, and DFT finished it. No distortion of lower symmetry was looked for, except any that an order of spins or orbitals brings, so the crystal may be unstable against one.", "The values with spin–orbit coupling rest on a further run, with no atom moved. All the others leave it out. In our tests on six compounds, our DFT code and VASP differed by 0.01 eV per atom on average in the coupling's effect on the formation energy.", "The hull is built from a list of measured and predicted phases of these elements, in the same method. Most of those were relaxed by a learned potential and then loosely by DFT, which in a few left the potential's cell as it was.", "In our tests the cohesive energies of 22 transition metals missed by 0.4 eV per atom on average, and a compound carries its elements' errors in proportion.", "The states at the Fermi level are averaged over about 0.1 eV.", "A label such as Pt1 counts that element's sites, in the structure's order.", "The formation energy is relative to fcc Pd (ferromagnetic in r²SCAN, unlike the real metal; the moments lower that metal by about 10 meV per Pd atom), fcc Pt and hcp Zn.", "Our list of phases has no other structure of this formula, so none was compared."], "structure": {"cell": {"a": 5.445, "b": 3.963, "c": 5.472, "beta": 93.73}, "sites": [["Pd", "2e", 0.1432, 0.25, 0.3841], ["Pt", "2e", 0.119, 0.25, 0.8788], ["Pt", "2e", 0.6141, 0.25, 0.8565], ["Zn", "2e", 0.6439, 0.25, 0.3586]], "relaxed_in": "r²SCAN", "before_relaxation": {"source": "a calculated one from the Alexandria database", "space_group": "P2_1/m", "cell": {"a": 5.471, "b": 4.011, "c": 5.542, "beta": 94.27}, "sites": [["Pd", "2e", 0.1448, 0.25, 0.3858], ["Pt", "2e", 0.1184, 0.25, 0.8815], ["Pt", "2e", 0.6136, 0.25, 0.8564], ["Zn", "2e", 0.6455, 0.25, 0.3578]]}}, "values": {"formation_energy_eV_per_atom": -0.335, "energy_above_hull_meV_per_atom": 38, "cohesive_energy_eV_per_atom": 4.57, "band_gap_eV": 0.0, "states_at_fermi_level_per_eV_per_atom": 0.74, "unenhanced_sommerfeld_coefficient_mJ_per_K2_per_mol_of_atoms": 1.75, "density_g_per_cm3": 15.84, "volume_Å3_per_atom": 14.73, "magnetic_order": "none", "formation_energy_with_spin_orbit_eV_per_atom": -0.324, "band_gap_with_spin_orbit_eV": 0.0, "states_at_fermi_level_with_spin_orbit_per_eV_per_atom": 0.7, "dimensions_of_bonding": 3, "is_polar": false, "nearest_neighbours_Å": {"Pd–Zn": 2.65, "Pt–Zn": 2.66, "Pt–Pt": 2.71}, "neighbours": {"Pd": "4 Zn (2 at 2.65, 1 at 2.71 and 1 at 2.74 Å), 6 Pt (1 at 2.72, 3 at 2.76 and 2 at 2.79 Å) and 2 Pd at 2.87 Å [cuboctahedron]", "Pt1": "6 Pt at 2.71 to 2.80 Å, 4 Pd (1 at 2.72, 1 at 2.76 and 2 at 2.79 Å) and 2 Zn at 2.74 Å [cuboctahedron]", "Pt2": "4 Zn (2 at 2.66 and 2 at 2.74 Å), 6 Pt at 2.71 to 2.86 Å and 2 Pd at 2.76 Å [cuboctahedron]", "Zn": "4 Pd (2 at 2.65, 1 at 2.71 and 1 at 2.74 Å), 6 Pt (2 at 2.66 and 4 at 2.74 Å) and 2 Zn at 3.02 Å [cuboctahedron]"}, "lowest_mixture_of_other_formulas": [{"formula": "PdPt12Zn3", "space_group": "P4/mmm", "share_of_atoms": 0.444, "formation_energy_eV_per_atom": -0.296, "structure_is_from": "Alexandria"}, {"formula": "Pd2Zn", "space_group": "Pnma", "share_of_atoms": 0.333, "formation_energy_eV_per_atom": -0.48, "structure_is_from": "the Materials Project"}, {"formula": "Pt3Zn", "space_group": "Pm-3m", "share_of_atoms": 0.222, "formation_energy_eV_per_atom": -0.364, "structure_is_from": "the Materials Project"}], "energy_above_that_mixture_meV_per_atom": 38}, "notes_on_the_results": {"notes": ["No lower state came from starting with parallel or opposed spins."]}, "run_times": {"relaxation_and_ground_state": ["The learned potential PET-MAD, first guess at the structure, which DFT may not use (8 atoms): 9 s on 4 vCPUs (AMD EPYC).", "Our DFT code, r²SCAN single point, 10 runs (8 atoms): from 8 s (280 k-points, light settings) to 33 s (280 k-points, spin-polarised, light settings) on 4 vCPUs (Intel Xeon), summing to 3.2 min.", "Our DFT code, r²SCAN single point, 3 runs: from 20 s (8 atoms, 756 k-points) to 34 s (16 atoms, 140 k-points, spin-polarised, light settings) on 16 vCPUs (Intel Xeon), summing to 74 s.", "Our DFT code, r²SCAN relaxation, 2 runs (8 atoms): 13 s (300 k-points, 6 steps) and 24 s (756 k-points, 4 steps) on 16 vCPUs (Intel Xeon).", "Our DFT code, r²SCAN single point with band energies (8 atoms, 360 k-points, bands at 510 k-points): 21 s on 16 vCPUs (Intel Xeon).", "Our DFT code, r²SCAN single point with density of states (8 atoms, 168 k-points, 1,344-point k-mesh for the density of states): 11 s on 16 vCPUs (Intel Xeon).", "Our DFT code, r²SCAN+SOC single point with density of states (8 atoms, 168 k-points, 1,344-point k-mesh for the density of states): 53 s on 16 vCPUs (Intel Xeon).", "Together these used 66 vCPU-minutes."]}}